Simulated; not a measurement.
{"formula": "Ba2MgS2Br2", "space_group": "I4/mmm", "property": "refractive index and optical absorption", "method": {"name": "r²SCAN+rVV10 by independent particles, moved to HSE06's gap, without excitons, local fields, phonons or spin–orbit coupling", "program": "dft", "known_error": "In our tests on 54 crystals with direct gaps over 1.2 eV, it missed the refractive index measured below the gap by 3% on average, while Abbe numbers were about a quarter too high, and absorption near the edge was often only half the measured."}, "notes": ["The onsets share the error of HSE06's gap. In our tests on 150 semiconductors to which it gave 1 to 4 eV, HSE06 missed the measured gap by 0.3 eV on average, and was up to about 1 eV too narrow in ionic ones.", "Coordinates of k are in the reciprocal axes of the conventional cell.", "The remaining notes are on the crystal's structure and ground state.", "The gap in r²SCAN+rVV10 is typically 20 to 30% too narrow, by our tests."], "structure": {"cell": {"a": 4.938, "c": 16.582}, "sites": [["Ba", "4e", 0, 0, 0.3801], ["Mg", "2a", 0, 0, 0], ["S", "4c", 0, 0.5, 0], ["Br", "4e", 0, 0, 0.1797]], "relaxed_in": "r²SCAN+rVV10", "starting_structure": "a calculated one, made by putting other elements into a structure from the Materials Project or the Crystallography Open Database and relaxing it with the learned potential PET-OMat"}, "values": {"refractive_index_at_long_wavelengths": 2.03, "electronic_permittivity": 4.11, "refractive_index_at_589_nm": 2.09, "refractive_index_at_589_nm_by_polarisation": {"across c": 2.08, "along c": 2.1}, "birefringence_at_long_wavelengths": 0.022, "birefringence_at_589_nm": 0.024, "abbe_number": 24, "onset_of_direct_absorption_at_1_per_μm_eV": 4.52, "onset_above_band_gap_eV": 1.11, "onset_of_direct_absorption_at_10_per_μm_eV": 4.99, "direct_absorption_at_589_nm_per_μm": 0, "efficiency_of_an_ideal_solar_cell_0.5_μm_thick_by_direct_absorption_percent": 0.0}, "ground_state": {"method": "r²SCAN+rVV10", "program": "dft", "energy_above_hull_meV_per_atom": 22, "magnetic_order": "none"}, "notes_on_the_results": {"notes": ["Every transition is moved up by 0.52 eV, which makes the least direct gap 3.83 eV, as in HSE06. The band gap in HSE06 is 3.41 eV, and without phonons nothing is absorbed between the two.", "The transition across r²SCAN+rVV10's least direct gap, at the zone-boundary point k = (0, 0, 1), is weak: its Kane energy 2|p|²/m is 0.05 eV, as a mean over polarisations (0.07 across c and 0.00 along c). Several states lie at each end, and the Kane energy is summed over those at one end. The first transition at that point whose mean Kane energy is 1 eV or more lies 1.24 eV higher.", "Direct absorption that is under 1 per μm, but can still matter in a thick piece, begins at the least direct gap of 3.83 eV.", "Some polarisation reaches 1 per μm at 4.44 eV, and at 4.79 eV all of them do, a spread of 0.35 eV. By axis, it is first reached at 4.44 eV across c and 4.79 eV along c.", "Up to 11 eV, the mean ε₂, smoothed by 0.1 eV, has a peak of 7.0 at 7.7 eV."]}, "run_times": {"this_property": ["HSE06 single point with band energies (7 atoms, 75 k-points, bands at 4 k-points): 24 s on 16 vCPUs (Intel Xeon).", "r²SCAN+rVV10 single point with independent-particle optics (7 atoms, 100 k-points, 50-point k-mesh for the optics, 75 bands, k·p interpolation between the k-points): 27 s on 4 vCPUs (Intel Xeon).", "r²SCAN+rVV10 single point with independent-particle optics (7 atoms, 100 k-points, 1 k-point for the optics, 26 empty bands): 19 s on 4 vCPUs (Intel Xeon).", "Together these used 9.5 vCPU-minutes."]}}